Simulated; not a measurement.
{"formula": "CdZnNi2F8", "space_group": "Cmmm", "property": "magnetic ordering temperature, exchange couplings and magnons", "method": {"name": "r²SCAN+U (U = 2.4 eV on Ni) fit to collinear orders' energies, with a classical Monte Carlo", "program": "The DFT code and UppASD 6.0.2", "known_error": "On oxides and fluorides with a U it was mostly too low, and came within a quarter of the measured ordering temperature for 7 of 9 in our first test but only 1 of 11 in a second, where it gave 0.1 to 2 times the measured one, and it was far too high for a ferromagnetic iodide."}, "notes": ["These values belong to the calculated collinear order, which may well not be the real one, and another order would have others.", "The couplings are from the energies of collinear orders, with the relaxed crystal held. 16 runs were made, in cells of up to 24 atoms. The k-meshes have 32 to 72 points.", "The model leaves out anisotropy, which can hold a collinear order against a small gain.", "The Curie–Weiss temperature is much rougher than an ordering temperature, and can have the wrong sign where couplings compete.", "A coupling's neighbours are the number of such pairs that an atom of its first site has, on average.", "With the same couplings, quantum spins S would have mean-field and Curie–Weiss temperatures (S + 1)/S times as large as these classical ones.", "With a U the couplings and magnons may still be too strong. Classical spins order too low, which can hide that in the temperature.", "The remaining notes are on the crystal's structure and ground state.", "In our tests on five chlorides and bromides, the gap in r²SCAN with a U was up to 1.5 eV too narrow. We have tested no fluoride, whose gap may be several eV too narrow.", "r²SCAN+U can choose the wrong magnetic order, or give one to a crystal that really has none."], "caution": "Some of these results are doubtful; see the notes after them.", "structure": {"cell": {"a": 6.742, "b": 6.82, "c": 6.378}, "sites": [["Cd", "2a", 0, 0, 0], ["Zn", "2d", 0, 0, 0.5], ["Ni", "4l", 0, 0.5, 0.2581], ["F", "4i", 0, 0.3211, 0], ["F", "4j", 0, 0.3049, 0.5], ["F", "8o", 0.2052, 0, 0.2702]], "relaxed_in": "r²SCAN+U (U = 2.4 eV on Ni)", "starting_structure": "a calculated one from the Alexandria database"}, "values": {"neel_temperature_K": null, "mean_field_temperature_K": null, "curie_weiss_temperature_K": -16, "model_keeps_the_order": false, "magnon_bandwidth_meV": null, "mean_spins_with_what_they_induce_μB": {"Ni": 2.0}, "chief_couplings": [{"pair": "Ni–Ni", "distance_Å": 3.09, "neighbours": 1, "spins": "parallel", "J_meV": 0.54}, {"pair": "Ni–Ni", "distance_Å": 3.29, "neighbours": 1, "spins": "opposed", "J_meV": -2.94}, {"pair": "Ni–Ni", "distance_Å": 4.79, "neighbours": 4, "spins": "half opposed", "J_meV": -0.03}, {"pair": "Ni–Ni", "distance_Å": 5.7, "neighbours": 4, "spins": "half opposed", "J_meV": -0.15}, {"pair": "Ni–Ni", "distance_Å": 5.82, "neighbours": 4, "spins": "half opposed", "J_meV": -0.06}, {"pair": "Ni–Ni", "distance_Å": 6.38, "neighbours": 2, "spins": "opposed", "J_meV": -0.07}, {"pair": "Ni–Ni", "distance_Å": 6.74, "neighbours": 2, "spins": "opposed", "J_meV": -0.32}]}, "ground_state": {"method": "r²SCAN+U", "program": "dft", "energy_above_hull_meV_per_atom": 30, "magnetic_order": "antiferromagnetic"}, "notes_on_the_results": {"notes": ["They are fitted to E = −Σ J e·e over pairs of unit vectors, so a positive J favours parallel spins. There are 7 couplings, out to 6.7 Å, which take in those of longer bonds. The fit misses the energies by 0.00 meV per spin, where those energies span 4.2 meV per spin.", "All of one atom's couplings add up to: Ni +4.24 meV. In such a sum each counts as positive where it favours this order. In the model, parallel spins lie 4.2 meV per spin above this order, with the structure held.", "Cooled in UppASD, the model ends in a spiral or canted state, 0.02 meV per spin below this order. That gain is 1.0% of the cooled state's energy. In that state the Ni–Ni pairs at 5.70 Å that are parallel in this order have a mean cosine of −0.14, and the Ni–Ni pairs at 5.70 Å that are opposed in this order have a mean cosine of −0.17.", "In a classical Monte Carlo (UppASD) the cooled state orders at 5.1 K, against 17 K in mean field. Since that state isn't the collinear order that was calculated, neither of its temperatures is given as a value. In one direction its order has next to no stiffness, since its layers or chains are hardly coupled or since couplings cancel, and a lone layer or chain of such spins never quite orders. So the Monte Carlo's figure is only an estimate: the temperature at which the order spreads across the finite sample that was simulated, or across one of its layers. Whether and where the real crystal orders would depend on its anisotropy and on quantum fluctuations, which are left out."]}, "run_times": {"this_property": ["r²SCAN+U single point, 16 runs (spin-polarised): from 15 s (12 atoms, 72 k-points) to 28 s (24 atoms, 36 k-points) on 4 vCPUs (Intel Xeon), summing to 6.2 min.", "UppASD, classical Heisenberg Monte Carlo temperature scan with the model's ground state (4 spins and 36 couplings per cell, supercells of some thousands of spins): 2.3 min on 16 vCPUs (AMD EPYC).", "Together these used 61 vCPU-minutes."]}}